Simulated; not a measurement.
{"material": "amorphous SiO₂/largely crystalline HfO₂ with an oxide layer of 75% Sn and 25% Nb", "family": "dipole layers between amorphous silica and largely crystalline hafnia", "design": {"dopant": "Sn", "codopant": "Nb", "share": 25}, "added_cations_1e14_per_cm2": {"Nb": 1.81, "Sn": 5.44}, "method": "Learned potentials made this structure. NEP89 quenched the two films, and PET-MAD relaxed them, and then, with every mass set to 25 u, melted the middle of the stack at 5000 K, held it at 3200 K for 4.5 ps, cooled it to 1400 K in 9 ps and then to 100 K, and relaxed it. r²SCAN at 500 eV (PAW, Γ point, dipole correction) then relaxed it for up to 12 steps, towards 0.12 eV/Å. Atoms tagged 0 stayed where the potentials put them, and those tagged 2 moved as one body. The undoped stacks' and crystalline oxides' values were calculated beforehand in the DFT code, with the same PAW files. A threshold shift is the vacuum step of a blank, which is the same stack with a layer of HfO₂, less this stack's.", "check_against_measurements": "This method missed its check: for six elements, differences between mean shifts were 0.32 V off, where 0.25 was allowed and predicting no change gives 0.44. That supports a large change's direction, and not its size. The other quantities are unchecked. No measured shift was compared for Nb. No measured shift was compared for Sn.", "limits": "There is no silicon channel, gate metal or fixed charge, and the layer was put at the interface by hand. The potentials have no explicit long-range electrostatics. PET-MAD's energies favour large dipoles more than r²SCAN's do, so it probably exaggerates differences between layers. The slab's free faces can set its gap. The melt's height is fixed by an assumed volume for each oxide, which the added thickness mostly repeats.", "note": "This is one small glass. Its step scatters from glass to glass by 0.6 to 1.2 V, depending on the layer, so only the mean of many is a prediction. A state's shares are as the DFT code divides it among the atoms, and another division would give other shares.", "zero_of_the_shifts": "The blank only adds HfO₂ to HfO₂, which should shift nothing, yet its vacuum step lies 0.26 ± 0.05 V from that of the stack with no layer, for an unknown cause. So the zero of these shifts is unsure by about that much, and those from the blank were mostly more negative than the measured ones. This layer's mean shift is negative from the blank and positive from the stack with no layer, so the calculation doesn't show which way it moves a threshold.", "threshold_shift_of_all_cells_V": {"mean": -0.129, "standard_error": 0.076, "cells": 112, "mean_from_the_stack_with_no_layer": 0.129}, "r2SCAN": {"vacuum_step_hafnia_less_silica_eV": -0.693, "slab_gap_eV": 3.143, "highest_filled_state_shares": {"O": 0.96, "Si": 0.0, "Hf": 0.04, "Sn": 0.0, "Nb": 0.0}, "lowest_empty_state_shares": {"O": 0.57, "Si": 0.02, "Hf": 0.06, "Sn": 0.34, "Nb": 0.01}, "threshold_shift_V": -1.003, "largest_force_left_eV_per_angstrom": 0.075, "dopants": {"Nb": {"effective_coordination_number": 4.57, "oxygen_bond_angstrom": 1.901, "share_of_its_oxygens_on_Si": 0.11, "share_of_its_oxygens_on_Hf": 0.44}, "Sn": {"effective_coordination_number": 4.88, "oxygen_bond_angstrom": 2.01, "share_of_its_oxygens_on_Si": 0.18, "share_of_its_oxygens_on_Hf": 0.71}}, "Si_O_Si_bridges": 46, "oxygens_on_one_Si": 5, "O_O_bonds": 0}, "structure_from_the_learned_potentials": {"cell_angstrom": [10.5, 10.5, 30.0], "elements": "O O O O O Si Si O O O O O O O Si O O Si O O O Si Si Si Si O O Si O O O Si O Si O O O O O O O Si O O O Si O Si O O Si Si O O Si O Si O O Si Si O O O Si O Si O O Si O Si O O O O Hf Hf O Hf Hf O O O O O O O O Hf O O Hf Hf O Hf O Hf Hf O O O Hf O Hf Hf O Hf O Hf O O O O Hf O Hf Hf O Hf O Hf O Hf O O O O O O O O O O O O O O O Hf Hf Hf O O Sn O O O O Sn O O O Sn Sn O O O O O O O Nb O Nb O Sn Sn O", "tags": "0001000011000001111000010111010011111001001001101011111011010011100111102112122122111112222121222111112112221121221212221112111222121122212121121111111111111111111111111", "positions_angstrom": [[8.595, 2.858, 5.489], [7.49, 2.323, 7.8], [4.572, 2.184, 8.084], [3.543, 2.88, 12.483], [8.938, 7.068, 8.741], [7.246, 3.088, 6.391], [4.482, 1.883, 6.495], [7.182, 4.684, 6.673], [7.786, 2.908, 11.784], [4.647, 0.072, 9.738], [0.291, 10.341, 8.154], [3.583, 8.041, 6.038], [9.866, 8.601, 6.448], [5.073, 6.066, 6.602], [10.054, 2.414, 6.092], [9.684, 4.333, 12.067], [3.794, 8.032, 13.686], [4.536, 1.659, 9.586], [3.084, 2.07, 10.132], [5.875, 2.416, 5.811], [7.478, 7.368, 6.639], [3.532, 6.531, 6.642], [8.811, 2.454, 8.722], [4.351, 9.067, 12.607], [6.568, 6.095, 7.176], [8.794, 3.813, 9.578], [1.977, 10.051, 10.438], [4.212, 1.729, 13.451], [2.935, 6.519, 8.162], [3.375, 4.64, 10.211], [10.207, 0.818, 5.754], [3.209, 9.513, 6.625], [1.085, 2.679, 14.035], [10.087, 7.88, 12.903], [0.715, 9.047, 12.654], [0.316, 1.036, 11.792], [8.976, 1.155, 9.634], [2.65, 5.409, 5.828], [6.499, 6.269, 8.797], [5.76, 2.19, 10.516], [4.184, 0.282, 6.25], [2.167, 3.931, 6.369], [1.112, 5.782, 10.045], [8.343, 9.506, 8.266], [10.048, 2.59, 7.702], [7.665, 6.829, 9.786], [3.962, 0.167, 12.912], [9.527, 10.202, 9.164], [7.718, 5.682, 10.962], [0.786, 3.398, 5.666], [2.825, 3.342, 11.088], [0.688, 10.04, 11.388], [9.956, 9.425, 10.487], [3.921, 8.608, 11.071], [0.665, 5.302, 11.609], [2.064, 4.099, 8.003], [3.386, 9.557, 9.834], [3.921, 2.082, 14.982], [1.741, 9.798, 6.03], [8.386, 4.235, 11.061], [8.673, 8.107, 7.472], [3.147, 9.31, 8.228], [10.218, 6.707, 11.815], [5.985, 8.836, 12.745], [7.335, 9.112, 11.899], [3.262, 2.797, 5.964], [2.335, 5.307, 9.074], [7.306, 8.216, 10.546], [7.313, 0.238, 11.638], [6.654, 1.719, 11.786], [8.559, 8.589, 12.854], [0.245, 10.005, 6.564], [3.912, 2.747, 24.444], [7.616, 1.021, 17.281], [7.742, 2.514, 19.737], [1.47, 2.746, 24.504], [9.015, 1.27, 20.42], [2.62, 4.496, 24.079], [9.12, 7.995, 22.49], [7.213, 1.805, 15.485], [0.031, 6.245, 22.98], [9.16, 9.751, 24.44], [4.5, 6.249, 20.803], [2.16, 4.844, 19.463], [8.644, 1.808, 14.077], [5.092, 9.608, 20.843], [7.17, 8.884, 17.479], [9.16, 2.75, 24.443], [6.718, 2.748, 24.497], [2.619, 0.995, 24.078], [6.4, 0.998, 22.679], [7.947, 10.055, 19.796], [7.866, 4.497, 24.071], [6.132, 2.58, 18.638], [1.47, 9.744, 24.503], [0.033, 2.747, 22.974], [9.122, 1.004, 22.486], [8.985, 10.068, 17.618], [3.718, 1.059, 20.301], [7.108, 7.471, 19.7], [4.755, 8.027, 18.642], [5.173, 2.644, 20.766], [2.619, 7.994, 24.08], [5.901, 7.28, 15.72], [1.071, 9.797, 19.227], [5.281, 6.248, 22.97], [6.395, 4.498, 22.68], [7.866, 7.997, 24.072], [10.15, 6.514, 20.666], [1.278, 2.869, 19.26], [3.872, 0.998, 22.492], [5.919, 3.008, 16.58], [6.719, 6.248, 24.496], [3.912, 9.75, 24.45], [8.846, 8.099, 20.419], [3.871, 8.002, 22.493], [3.662, 8.044, 20.38], [7.869, 0.998, 24.07], [1.148, 0.997, 22.688], [0.035, 9.745, 22.973], [10.306, 4.275, 18.483], [4.036, 4.325, 20.256], [2.647, 2.756, 20.727], [5.282, 2.747, 22.971], [9.812, 8.508, 18.744], [10.271, 4.852, 15.205], [0.015, 2.599, 20.784], [1.146, 4.498, 22.693], [1.472, 6.245, 24.511], [3.915, 6.248, 24.447], [10.301, 9.777, 20.882], [6.72, 9.748, 24.498], [4.51, 5.591, 16.99], [2.612, 9.828, 20.595], [9.117, 4.503, 22.488], [3.868, 4.502, 22.49], [9.16, 6.247, 24.451], [9.042, 9.128, 15.781], [1.148, 7.992, 22.691], [3.93, 6.814, 15.268], [5.281, 9.748, 22.974], [6.072, 6.361, 18.071], [10.352, 7.334, 14.377], [6.397, 7.999, 22.681], [10.027, 2.404, 12.875], [7.821, 5.767, 17.258], [3.443, 4.924, 14.759], [0.064, 6.5, 17.22], [5.867, 4.666, 19.105], [0.759, 6.181, 19.057], [1.952, 3.736, 16.521], [3.976, 3.062, 18.451], [0.643, 9.771, 17.094], [3.973, 3.618, 16.444], [7.087, 8.79, 15.442], [1.504, 5.364, 13.034], [1.254, 3.636, 11.313], [2.149, 1.053, 18.895], [10.115, 0.915, 18.756], [2.372, 7.547, 16.072], [5.864, 1.942, 13.198], [1.925, 7.811, 19.297], [9.324, 4.731, 16.897], [5.234, 0.721, 18.836], [1.493, 4.335, 14.696], [6.443, 0.03, 14.982], [6.156, 9.427, 19.12], [0.482, 8.094, 16.056], [8.568, 3.194, 16.395]]}, "structure_after_r2SCAN": {"cell_angstrom": [10.5, 10.5, 30.0], "elements": "O O O O O Si Si O O O O O O O Si O O Si O O O Si Si Si Si O O Si O O O Si O Si O O O O O O O Si O O O Si O Si O O Si Si O O Si O Si O O Si Si O O O Si O Si O O Si O Si O O O O Hf Hf O Hf Hf O O O O O O O O Hf O O Hf Hf O Hf O Hf Hf O O O Hf O Hf Hf O Hf O Hf O O O O Hf O Hf Hf O Hf O Hf O Hf O O O O O O O O O O O O O O O Hf Hf Hf O O Sn O O O O Sn O O O Sn Sn O O O O O O O Nb O Nb O Sn Sn O", "tags": "0001000011000001111000010111010011111001001001101011111011010011100111102112122122111112222121222111112112221121221212221112111222121122212121121111111111111111111111111", "positions_angstrom": [[8.595, 2.858, 5.489], [7.49, 2.323, 7.8], [4.572, 2.184, 8.084], [3.696, 2.969, 12.457], [8.938, 7.068, 8.741], [7.246, 3.088, 6.391], [4.482, 1.883, 6.495], [7.182, 4.684, 6.673], [7.831, 2.99, 11.729], [4.69, 0.064, 9.697], [0.291, 10.341, 8.154], [3.583, 8.041, 6.038], [9.866, 8.601, 6.448], [5.073, 6.066, 6.602], [10.054, 2.414, 6.092], [9.764, 4.447, 12.01], [3.83, 8.155, 13.671], [4.586, 1.652, 9.584], [3.144, 2.067, 10.162], [5.875, 2.416, 5.811], [7.478, 7.368, 6.639], [3.532, 6.531, 6.642], [8.811, 2.454, 8.722], [4.409, 9.15, 12.579], [6.568, 6.095, 7.176], [8.838, 3.837, 9.545], [2.013, 10.033, 10.417], [4.361, 1.811, 13.428], [2.935, 6.519, 8.162], [3.376, 4.656, 10.203], [10.207, 0.818, 5.754], [3.209, 9.513, 6.625], [1.386, 2.744, 14.047], [10.145, 7.958, 12.925], [0.736, 9.152, 12.679], [0.395, 1.081, 11.681], [8.972, 1.154, 9.624], [2.65, 5.409, 5.828], [6.499, 6.269, 8.797], [5.83, 2.176, 10.478], [4.184, 0.282, 6.25], [2.167, 3.931, 6.369], [1.102, 5.759, 10.031], [8.343, 9.506, 8.266], [10.048, 2.59, 7.702], [7.667, 6.851, 9.782], [4.069, 0.267, 12.86], [9.527, 10.202, 9.164], [7.77, 5.723, 10.951], [0.786, 3.398, 5.666], [2.897, 3.354, 11.098], [0.727, 10.071, 11.359], [9.978, 9.438, 10.488], [3.968, 8.632, 11.062], [0.708, 5.412, 11.621], [2.064, 4.099, 8.003], [3.426, 9.558, 9.821], [4.08, 2.185, 14.948], [1.741, 9.798, 6.03], [8.454, 4.286, 11.03], [8.673, 8.107, 7.472], [3.147, 9.31, 8.228], [10.301, 6.822, 11.808], [6.028, 8.92, 12.694], [7.385, 9.165, 11.879], [3.262, 2.797, 5.964], [2.335, 5.307, 9.074], [7.349, 8.248, 10.539], [7.418, 0.283, 11.614], [6.766, 1.769, 11.74], [8.578, 8.616, 12.893], [0.245, 10.005, 6.564], [4.256, 2.843, 24.272], [7.919, 1.229, 17.147], [8.061, 2.601, 19.61], [1.814, 2.842, 24.332], [9.351, 1.382, 20.271], [2.964, 4.591, 23.906], [9.464, 8.091, 22.318], [7.518, 1.958, 15.31], [0.375, 6.341, 22.808], [9.504, 9.846, 24.268], [4.872, 6.345, 20.555], [2.506, 4.93, 19.296], [8.959, 2.031, 13.929], [5.428, 9.705, 20.676], [7.512, 9.075, 17.299], [9.504, 2.846, 24.27], [7.062, 2.843, 24.325], [2.962, 1.091, 23.905], [6.743, 1.094, 22.507], [8.277, 10.185, 19.625], [8.21, 4.593, 23.899], [6.508, 2.624, 18.435], [1.814, 9.84, 24.331], [0.377, 2.843, 22.802], [9.466, 1.1, 22.314], [9.306, 10.255, 17.454], [4.051, 1.161, 20.132], [7.451, 7.616, 19.555], [5.079, 8.152, 18.469], [5.5, 2.712, 20.612], [2.963, 8.09, 23.908], [6.191, 7.458, 15.41], [1.41, 9.919, 19.036], [5.625, 6.344, 22.798], [6.739, 4.594, 22.508], [8.21, 8.092, 23.9], [10.497, 6.641, 20.475], [1.594, 2.958, 19.085], [4.216, 1.094, 22.32], [6.208, 3.138, 16.368], [7.063, 6.344, 24.323], [4.256, 9.846, 24.277], [9.216, 8.233, 20.25], [4.214, 8.097, 22.321], [3.992, 8.15, 20.213], [8.213, 1.094, 23.897], [1.492, 1.092, 22.516], [0.378, 9.841, 22.801], [10.599, 4.395, 18.362], [4.38, 4.391, 20.102], [2.972, 2.848, 20.549], [5.626, 2.843, 22.799], [10.136, 8.689, 18.558], [10.575, 4.927, 15.158], [0.349, 2.705, 20.625], [1.49, 4.594, 22.52], [1.816, 6.341, 24.338], [4.259, 6.344, 24.274], [10.638, 9.887, 20.704], [7.064, 9.844, 24.326], [4.849, 5.717, 16.907], [2.947, 9.925, 20.407], [9.461, 4.599, 22.315], [4.212, 4.597, 22.318], [9.504, 6.342, 24.279], [9.371, 9.353, 15.615], [1.491, 8.088, 22.519], [4.219, 6.941, 15.225], [5.625, 9.844, 22.802], [6.382, 6.412, 18.102], [10.445, 7.373, 14.373], [6.741, 8.094, 22.509], [10.412, 2.568, 12.774], [8.071, 5.965, 17.124], [3.718, 5.064, 14.668], [0.291, 6.642, 17.134], [6.252, 4.688, 18.998], [1.117, 6.259, 18.892], [2.26, 3.879, 16.497], [4.35, 3.146, 18.306], [0.998, 9.915, 16.924], [4.281, 3.753, 16.353], [7.435, 8.913, 15.272], [1.652, 5.437, 12.959], [1.31, 3.605, 11.365], [2.494, 1.163, 18.709], [10.456, 1.067, 18.594], [2.585, 7.537, 16.023], [6.004, 2.018, 13.161], [2.253, 7.9, 19.131], [9.57, 4.894, 16.821], [5.561, 0.808, 18.664], [1.79, 4.435, 14.666], [6.822, 0.168, 14.826], [6.492, 9.532, 18.95], [0.741, 8.217, 15.956], [8.798, 3.384, 16.286]]}, "run_times": ["melt and quench of 2 cells with the learned potential PET-MAD, 64 runs (169 atoms): 3,264 to 5,570 s each on 4 vCPUs (AMD EPYC, Intel Xeon).", "r²SCAN relaxation, 126 runs (169 atoms): 157 to 1,310 s each on 16 vCPUs (AMD EPYC, Intel Xeon).", "HSE06 single point, 3 runs (169 atoms): 434 to 859 s each on 16 vCPUs (AMD EPYC, Intel Xeon)."]}